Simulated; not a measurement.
{"formula": "CaHf15O31", "space_group": "P1", "property": "relaxed structure and formation energy", "method": {"name": "r²SCAN", "program": "dft", "known_error": "On oxides and halides in our tests, it missed measured formation enthalpies by 0.07 eV per atom and volumes by 1% on average. Its competing phases and elements may have used any of our builds. Put on one zero, their energies agreed within 0.13 meV per atom in nine of ten, but about one magnetic run in fifty ended in another state."}, "notes": ["A learned potential took the relaxation's first steps, and DFT finished it. No distortion of lower symmetry was looked for, except any that an order of spins or orbitals brings, so the crystal may be unstable against one.", "The values with spin–orbit coupling rest on a further run, with no atom moved. All the others leave it out.", "The hull is built from a list of measured and predicted phases of these elements, in the same method. Most of those were relaxed by a learned potential and then loosely by DFT, which in a few left the potential's cell as it was.", "In our tests the cohesive energies of 22 transition metals missed by 0.4 eV per atom on average, and a compound carries its elements' errors in proportion.", "A label such as Hf1 counts that element's sites, in the structure's order.", "The formation energy is relative to fcc Ca, hcp Hf and O₂ molecules.", "Our list of phases has no other structure of this formula, so none was compared.", "The gap in r²SCAN is typically 20 to 30% too narrow, by our tests."], "caution": "Some of these results are doubtful; see the notes after them.", "values": {"formation_energy_eV_per_atom": -3.738, "energy_above_hull_meV_per_atom": 48, "cohesive_energy_eV_per_atom": 7.69, "band_gap_eV": 3.83, "density_g_per_cm3": 9.54, "volume_Å3_per_atom": 11.91, "magnetic_order": "none", "formation_energy_with_spin_orbit_eV_per_atom": -3.733, "band_gap_with_spin_orbit_eV": 3.82, "dimensions_of_bonding": 3, "is_polar": true, "nearest_neighbours_Å": {"Hf–O": 1.96, "Ca–O": 2.18}, "neighbours": {"Ca": "6 O at 2.18 to 2.33 Å", "Hf1, Hf2, Hf3, Hf4, Hf5, Hf6, Hf8, Hf9, Hf10, Hf11, Hf12, Hf14 and Hf15": "7 O at 1.96 to 2.34 Å", "Hf7 and Hf13": "6 O at 2.01 to 2.20 Å [distorted HfO₆ trigonal prism]", "O1, O5, O14, O20, O28 and O29": "3 Hf at 2.03 to 2.24 Å", "O2 and O9": "3 Hf at 2.04 to 2.27 Å and 1 Ca at 2.33 Å", "O3, O7, O10, O13, O17, O19, O22, O24, O26, O27 and O30": "4 Hf at 2.01 to 2.34 Å", "O4, O6, O11, O12, O15, O18 and O23": "3 Hf at 1.99 to 2.17 Å", "O8 and O31": "3 Hf at 2.07 to 2.19 Å and 1 Ca at 2.25 to 2.27 Å", "O16": "4 Hf at 2.04 to 2.24 Å", "O21": "2 Hf at 1.96 and 2.05 Å (148° apart) and 1 Ca at 2.29 Å", "O25": "2 Hf at 1.97 and 2.05 Å and 1 Ca at 2.18 Å"}, "shortest_distances_of_other_pairs_Å": {"Hf–Hf": 3.3, "Ca–Hf": 3.34}, "lowest_mixture_of_other_formulas": [{"formula": "HfO2", "space_group": "P2_1/c", "share_of_atoms": 0.894, "formation_energy_eV_per_atom": -3.802, "structure_is_from": "the Materials Project"}, {"formula": "CaHfO3", "space_group": "Pnma", "share_of_atoms": 0.106, "formation_energy_eV_per_atom": -3.654, "structure_is_from": "the Materials Project"}], "energy_above_that_mixture_meV_per_atom": 48}, "structure": {"cell": {"a": 6.789, "b": 7.964, "c": 10.355, "alpha": 90.17, "beta": 90.24, "gamma": 91.91}, "sites": [["Ca", "1a", 0.0007, 0.0006, -0.0011], ["Hf", "1a", 0.0015, 0.994, 0.5098], ["Hf", "1a", 0.0159, 0.4257, 0.4692], ["Hf", "1a", 0.016, 0.4291, 0.9718], ["Hf", "1a", 0.2483, 0.7467, 0.722], ["Hf", "1a", 0.2599, 0.177, 0.2573], ["Hf", "1a", 0.2674, 0.1773, 0.7628], ["Hf", "1a", 0.272, 0.7413, 0.2272], ["Hf", "1a", 0.4928, 0.4904, 0.5175], ["Hf", "1a", 0.4991, 0.4957, 0.0082], ["Hf", "1a", 0.516, 0.9252, 0.9693], ["Hf", "1a", 0.5177, 0.9329, 0.4718], ["Hf", "1a", 0.7473, 0.2381, 0.2167], ["Hf", "1a", 0.7479, 0.6579, 0.2715], ["Hf", "1a", 0.7541, 0.2456, 0.7205], ["Hf", "1a", 0.7656, 0.676, 0.7618], ["O", "1a", 0.0388, 0.6152, 0.3163], ["O", "1a", 0.0427, 0.2432, 0.1238], ["O", "1a", 0.0487, 0.2261, 0.6123], ["O", "1a", 0.0488, 0.6014, 0.8238], ["O", "1a", 0.2083, 0.5868, 0.0754], ["O", "1a", 0.2128, 0.5708, 0.5735], ["O", "1a", 0.2175, 0.9418, 0.3673], ["O", "1a", 0.2425, 0.9484, 0.8583], ["O", "1a", 0.2818, 0.9578, 0.1218], ["O", "1a", 0.2946, 0.9771, 0.6079], ["O", "1a", 0.2939, 0.3591, 0.3992], ["O", "1a", 0.2993, 0.3513, 0.9089], ["O", "1a", 0.4595, 0.6873, 0.8637], ["O", "1a", 0.4639, 0.3207, 0.1539], ["O", "1a", 0.4652, 0.3184, 0.6559], ["O", "1a", 0.4735, 0.6931, 0.3684], ["O", "1a", 0.5424, 0.7232, 0.6202], ["O", "1a", 0.5425, 0.1088, 0.3335], ["O", "1a", 0.548, 0.7201, 0.1263], ["O", "1a", 0.5599, 0.1096, 0.8336], ["O", "1a", 0.7038, 0.0523, 0.0938], ["O", "1a", 0.7168, 0.4446, 0.3732], ["O", "1a", 0.7183, 0.0673, 0.5785], ["O", "1a", 0.7211, 0.4471, 0.8709], ["O", "1a", 0.7793, 0.8336, 0.9088], ["O", "1a", 0.7904, 0.4794, 0.1141], ["O", "1a", 0.7936, 0.4717, 0.6111], ["O", "1a", 0.7991, 0.8572, 0.3925], ["O", "1a", 0.964, 0.8217, 0.6536], ["O", "1a", 0.9681, 0.1949, 0.3622], ["O", "1a", 0.9791, 0.2108, 0.852]], "relaxed_in": "r²SCAN", "before_relaxation": {"source": "a calculated one from the Open Quantum Materials Database", "space_group": "P1", "cell": {"a": 6.759, "b": 7.944, "c": 10.325, "alpha": 90.16, "beta": 90.19, "gamma": 91.88}, "sites": [["Ca", "1a", 0, 0, 0], ["Hf", "1a", 0.0015, 0.9945, 0.51], ["Hf", "1a", 0.016, 0.4259, 0.4686], ["Hf", "1a", 0.0158, 0.4288, 0.9713], ["Hf", "1a", 0.2482, 0.7472, 0.7217], ["Hf", "1a", 0.2599, 0.1765, 0.2572], ["Hf", "1a", 0.2672, 0.1767, 0.7631], ["Hf", "1a", 0.2719, 0.7417, 0.227], ["Hf", "1a", 0.4933, 0.4907, 0.5174], ["Hf", "1a", 0.4992, 0.4967, 0.0083], ["Hf", "1a", 0.5156, 0.925, 0.9695], ["Hf", "1a", 0.5175, 0.932, 0.4715], ["Hf", "1a", 0.7476, 0.2391, 0.2167], ["Hf", "1a", 0.7483, 0.6583, 0.2708], ["Hf", "1a", 0.7544, 0.2462, 0.7204], ["Hf", "1a", 0.7648, 0.6759, 0.7621], ["O", "1a", 0.0397, 0.6144, 0.3168], ["O", "1a", 0.0425, 0.2441, 0.1238], ["O", "1a", 0.0482, 0.2274, 0.6126], ["O", "1a", 0.049, 0.6014, 0.8238], ["O", "1a", 0.2074, 0.5881, 0.0749], ["O", "1a", 0.2125, 0.571, 0.5736], ["O", "1a", 0.2177, 0.9402, 0.3675], ["O", "1a", 0.2414, 0.9471, 0.8588], ["O", "1a", 0.2808, 0.9591, 0.1218], ["O", "1a", 0.2942, 0.9787, 0.6079], ["O", "1a", 0.2948, 0.359, 0.3989], ["O", "1a", 0.2999, 0.3514, 0.9089], ["O", "1a", 0.4601, 0.6865, 0.8629], ["O", "1a", 0.4636, 0.3217, 0.1539], ["O", "1a", 0.465, 0.3181, 0.6559], ["O", "1a", 0.474, 0.6918, 0.3682], ["O", "1a", 0.5422, 0.7249, 0.6197], ["O", "1a", 0.5428, 0.1088, 0.3334], ["O", "1a", 0.5486, 0.7224, 0.1258], ["O", "1a", 0.5602, 0.1097, 0.8339], ["O", "1a", 0.7028, 0.0519, 0.0945], ["O", "1a", 0.7169, 0.4431, 0.3728], ["O", "1a", 0.7176, 0.0672, 0.5787], ["O", "1a", 0.721, 0.4457, 0.8709], ["O", "1a", 0.7804, 0.8336, 0.9093], ["O", "1a", 0.7911, 0.4816, 0.1138], ["O", "1a", 0.7935, 0.4734, 0.6108], ["O", "1a", 0.8002, 0.8582, 0.3911], ["O", "1a", 0.9629, 0.8215, 0.6532], ["O", "1a", 0.9685, 0.1937, 0.362], ["O", "1a", 0.9791, 0.209, 0.8526]]}}, "notes_on_the_results": {"notes": ["Through its 6 O, Ca shares edges with 6 Hf, and corners with 4 Hf. Through its 6 to 7 O, each Hf shares edges with 0 to 2 Ca and 5 to 7 Hf, and corners with 0 to 1 Ca and 3 to 5 Hf.", "No moments survive from a start with parallel spins.", "Whether the band gap is direct is left open, since the calculated cell is nearly 4 copies of a smaller one, whose bands it folds together."]}, "run_times": {"relaxation_and_ground_state": ["The learned potential PET-MAD, first guess at the structure, which DFT may not use (47 atoms): 16 s on 4 vCPUs (Intel Xeon).", "r²SCAN single point, 2 runs (47 atoms): 37 s (12 k-points) and 87 s (18 k-points, spin-polarised) on 4 vCPUs.", "r²SCAN single point (47 atoms, 72 k-points): 58 s on 16 vCPUs (AMD EPYC).", "r²SCAN relaxation (47 atoms, 18 k-points, 6 steps): 5 s on one H100 GPU.", "r²SCAN single point with band energies (47 atoms, 18 k-points, bands at 72 k-points): 5 s on one H100 GPU.", "r²SCAN single point with band energies (47 atoms, 18 k-points, bands at 7 k-points): 55 s on 4 vCPUs (Intel Xeon 6975P-C).", "r²SCAN+SOC single point with band energies (47 atoms, 12 k-points, bands at 12 k-points): 87 s on 16 vCPUs (AMD EPYC).", "Together these used 52 vCPU-minutes and 9 s of an H100."]}}